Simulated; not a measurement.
{"material": "amorphous In₅₄Sn₂₄Zn₁₄Si₈ oxide", "nominal_atomic_percent": {"In": 20.85, "O": 61.39, "Si": 3.09, "Sn": 9.27, "Zn": 5.41}, "how_its_cells_were_made": "The learned potential PET-MAD-S 1.6 cooled 6 melts of about 98 atoms (starting temperature 3600 to 3900 K) at 80 to 86 K/ps, with its pressure corrected to DFT's, to 45% of their starting temperature, and then to 300 K in a few ps. VASP, in r²SCAN+rVV10 without spin, then relaxed each glass's atoms and volume at 0 K. Springs kept the hot anions from pairing. So fast a quench leaves more disorder than a real glass has, and the composition may really crystallise or unmix.", "cell": "Number 1 of 6. One cell's values scatter about the glass's.", "atoms_in_the_cell": {"In": 20, "O": 59, "Si": 3, "Sn": 9, "Zn": 5}, "structure": {"method": "A learned potential's quench, last relaxed in r²SCAN+rVV10 by our DFT code.", "cubic_cell_side_angstrom": 10.685, "positions_angstrom": {"In": [[1.15, 3.58, 1.8], [3.72, 10.32, 7.57], [1.42, 0.67, 9.97], [2.69, 8.83, 2.0], [6.15, 7.14, 10.35], [9.84, 4.15, 4.79], [2.94, 4.11, 9.72], [8.2, 5.29, 7.82], [7.5, 6.7, 4.9], [7.66, 0.01, 10.09], [2.73, 4.48, 4.61], [7.65, 9.13, 2.33], [9.7, 2.98, 10.36], [6.18, 3.35, 10.35], [0.72, 5.22, 7.63], [7.88, 1.95, 2.19], [4.71, 10.02, 10.52], [8.51, 1.54, 7.11], [2.09, 7.79, 5.2], [10.52, 0.18, 2.21]], "O": [[7.01, 3.48, 8.42], [4.82, 4.05, 4.99], [0.7, 0.4, 4.11], [10.56, 7.16, 8.62], [6.47, 8.98, 0.5], [2.04, 0.86, 7.15], [6.64, 8.35, 3.96], [10.15, 2.18, 1.63], [5.14, 5.51, 0.42], [8.11, 7.78, 6.66], [4.2, 7.06, 5.49], [7.46, 10.55, 6.38], [4.56, 1.17, 4.04], [6.31, 1.33, 0.6], [9.22, 6.11, 3.85], [1.48, 7.39, 3.18], [2.34, 6.08, 8.9], [2.03, 3.46, 7.9], [6.79, 5.3, 6.33], [9.94, 10.6, 6.59], [2.15, 5.79, 6.17], [8.96, 1.43, 9.17], [0.24, 8.23, 5.97], [3.36, 0.45, 9.42], [10.03, 2.7, 6.31], [10.23, 5.18, 1.34], [2.53, 5.17, 0.87], [4.51, 4.79, 8.06], [8.67, 10.67, 1.21], [6.59, 5.48, 3.34], [7.83, 6.25, 9.59], [1.21, 2.74, 10.39], [9.74, 5.39, 6.46], [5.87, 10.35, 8.76], [4.17, 10.48, 1.74], [7.94, 3.67, 0.69], [5.87, 3.05, 2.61], [8.59, 7.22, 1.36], [9.97, 4.7, 9.2], [6.86, 2.31, 5.9], [0.92, 4.45, 3.68], [4.1, 7.28, 2.12], [8.46, 3.4, 3.53], [2.3, 2.61, 5.41], [1.4, 10.26, 1.08], [8.31, 9.17, 8.81], [0.49, 7.54, 0.48], [3.05, 9.36, 4.11], [7.33, 0.35, 3.46], [2.62, 2.23, 2.52], [4.24, 2.89, 0.13], [2.78, 8.36, 7.63], [5.49, 7.56, 8.34], [5.09, 9.74, 6.11], [4.31, 2.15, 7.18], [0.64, 9.66, 9.0], [4.05, 4.83, 2.85], [3.3, 8.4, 10.56], [9.7, 8.99, 3.12]], "Si": [[5.49, 4.34, 3.52], [3.9, 5.81, 1.51], [2.72, 2.34, 6.95]], "Sn": [[4.46, 1.75, 1.92], [5.69, 3.65, 6.83], [9.93, 8.86, 7.62], [6.16, 0.6, 5.04], [6.7, 9.02, 7.45], [1.68, 7.97, 9.5], [10.36, 7.07, 2.5], [9.65, 6.39, 10.42], [3.88, 6.6, 7.42]], "Zn": [[10.17, 9.62, 4.86], [4.8, 8.52, 4.32], [2.64, 0.77, 4.01], [0.53, 1.28, 5.85], [8.28, 4.94, 2.29]]}}, "density": {"method": "The volume that VASP's r²SCAN+rVV10 gave after the learned potential's quench.", "known_error": "It was 4% from the measured density (root mean square) in 45 oxide glasses and dense films.", "g_per_cm3": 6.43}, "thermal_conductivity": {"method": "Calculated by the harmonic theory of Allen and Feldman, in r²SCAN+rVV10 without spin, by our plane-wave PAW DFT code. That relaxed the cell's atoms again at its volume, to 0.003 eV/Å, and found its force constants by perturbation theory, at 500 eV and Γ. They were interpolated to 4×4×4 wavevectors, with the long-ranged forces of the Born charges. A mode's diffusivity sums its couplings to the others by the heat flux, and we gave that sum's delta function a Gaussian's standard deviation of 1.1 meV, which is four spacings of the lower half of the modes. The modes have Bose–Einstein statistics, and the structure is frozen at every temperature. Anharmonicity, the long free paths of sound waves, any electrons' heat and a film's interfaces are left out.", "known_error": "It usually reads low, and it failed its check on films. For about 55 bulk oxide glasses at room temperature, it gave a median 0.8 of the measured value, and 0.65 to 1.1 for eight in ten. About a quarter of those were measured as diffusivities, which we multiplied by our own heat capacities. For 19 oxide and nitride films the median was 0.8 too, but that range was 0.5 to 1.6, and it predicted the changes between one laboratory's films no better than assuming none. In–Zn and In–Ga–Zn oxides read 0.45 to 0.75, and no oxide of Hf or Zr could be checked. Other temperatures are nearly unchecked, and the cold values can be much lower still, as Si₃N₄'s was at 100 K.", "at_300_k_w_per_m_k": 0.801, "along_x_y_and_z_at_300_k_w_per_m_k": [0.839, 0.739, 0.826], "by_temperature_w_per_m_k": {"100 K": 0.451, "150 K": 0.593, "200 K": 0.69, "250 K": 0.756, "300 K": 0.801, "400 K": 0.856, "500 K": 0.886, "600 K": 0.903}}, "dielectric_response": {"method": "Perturbation theory in r²SCAN+rVV10 by our DFT code, on a shifted 2×2×2 mesh, with the ions' part from the harmonic modes at Γ. One soft mode can dominate that part in a cell.", "known_error": "These weren't themselves checked against measurements. In 356 oxide cells both constants were a median 2% above those of a method in VASP, whose static constant erred by about 25% against measured oxides. That one was 1.6 to 1.8 times too high for five of nine films with much La or Zr, and only 0.4 to 0.6 of the four highest measured constants, those of Nb₂O₅, SrTa₂O₆, LaLuO₃ and a bismuth borate.", "electronic_dielectric_constant": 4.29, "static_dielectric_constant": 15.3, "mean_born_charges_e": {"In": 3.31, "O": -2.09, "Si": 3.3, "Sn": 4.04, "Zn": 2.17}}, "run_times": ["r²SCAN+rVV10 relaxation, perturbation theory with a field and Allen–Feldman sums in our DFT code (96 atoms): 565 s on 16 vCPUs (AMD EPYC)."]}